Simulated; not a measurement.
{"formula": "ZrTi4Fe5", "space_group": "P4/mmm", "property": "magnetic ground state among collinear orders", "method": {"name": "r²SCAN", "program": "dft", "known_error": "On metals of V to Ni other than oxides and halides in our tests, it told rightly whether a magnet has a net moment or is an antiferromagnet in 82 of 96, made strong magnets' net moments 14% too large on average, and gave moments to 13 of 22 that have no magnetic order. Its competing phases and elements may have used any of our builds. Put on one zero, their energies agreed within 0.13 meV per atom in nine of ten, but about one magnetic run in fifty ended in another state."}, "notes": ["The moments are spins alone, and a site's is that within a sphere whose radius is about 0.4 of its atom's shortest bond.", "A label such as Ti1 counts that element's sites, in the structure's order.", "Moments that are too large can reverse the polarisation's sign, as they do in iron.", "r²SCAN puts the magnetic metals Cr, Fe and Co too low in energy beside many of their compounds, so one that has been made can seem unstable, most of all where that element is among its competing phases.", "In our tests r²SCAN made most magnetic metals' net moments too large, a few by over half. A weak moment can be several times too large, and even a large one may not be real."], "caution": "Some of these results are doubtful; see the notes after them.", "structure": {"cell": {"a": 3.042, "c": 15.31}, "sites": [["Zr", "1a", 0, 0, 0], ["Ti", "2g", 0, 0, 0.2075], ["Ti", "2g", 0, 0, 0.4029], ["Fe", "1d", 0.5, 0.5, 0.5], ["Fe", "2h", 0.5, 0.5, 0.1136], ["Fe", "2h", 0.5, 0.5, 0.3065]], "relaxed_in": "r²SCAN", "starting_structure": "a calculated one from the Alexandria database"}, "values": {"magnetic_order": "ferrimagnetic", "kind_of_order_is_decided_in_this_method": true, "net_moment_μB_per_formula_unit": 3.1, "magnetisation_T": 0.26, "site_moments_μB": {"Zr": -0.52, "Ti1": -0.91, "Ti2": -0.93, "Fe1": 1.98, "Fe2": 1.92, "Fe3": 2.01}, "spin_polarisation_at_fermi_level_percent": -20, "list_of_orders": [{"order": "the ground state's order (spins opposed in all of the Fe2–Ti1 pairs at 2.59 Å and all of the Fe3–Ti2 pairs at 2.61 Å)", "energy_meV_per_magnetic_atom": 0}, {"order": "spins opposed in all of the Fe3–Ti2 pairs at 2.61 Å (0.9 μB on only half of the Ti and 1.1 to 1.9 μB on Fe)", "energy_meV_per_magnetic_atom": 60}]}, "ground_state": {"method": "r²SCAN", "program": "dft", "energy_above_hull_meV_per_atom": 59}, "notes_on_the_results": {"notes": ["By their coarse meshes of k-points, the list's energies can be several meV off.", "The polarisation is averaged over about 0.1 eV, and is negative since it favours the minority spin.", "This is the lowest state found from 30 collinear starts. The list's distances and energies, per Fe, are from rougher runs with fewer k-points, on one structure close to the final one. With the two compared states relaxed and with the full k-points, this state lies 12.5 meV per Fe below the state without moments."]}}